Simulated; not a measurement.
{"formula": "Cs2RbH3", "space_group": "I4/mmm", "property": "spin–orbit splittings at the band edges", "method": {"name": "r²SCAN with spin–orbit coupling", "program": "dft", "known_error": "In our tests on 11 semiconductors with no atom heavier than tellurium, r²SCAN's split-off energies were typically 5% under the measured ones (in Carrier and Wei, arXiv:cond-mat/0403409), while its gaps are usually too narrow, and its spin splittings have had only one test against measurement (Sakano et al., arXiv:1205.3005)."}, "notes": ["The bands, and so the gap, were made self-consistent with spin–orbit coupling, with no atom moved.", "The crystal has an inversion, which with time reversal keeps every level twofold, so no band's spins are split.", "Coordinates of k are in the reciprocal axes of the conventional cell.", "The remaining notes are on the crystal's structure and ground state.", "The gap in r²SCAN+rVV10 is typically 20 to 30% too narrow, by our tests."], "structure": {"cell": {"a": 4.375, "c": 18.516}, "sites": [["Cs", "4e", 0, 0, 0.3326], ["Rb", "2a", 0, 0, 0], ["H", "2b", 0, 0, 0.5], ["H", "4e", 0, 0, 0.1604]], "relaxed_in": "r²SCAN+rVV10", "starting_structure": "a calculated one, made by putting other elements into a structure from the Materials Project or the Crystallography Open Database and relaxing it with the learned potential PET-OMat"}, "values": {"r²SCAN_gap_without_the_coupling_eV": 2.77, "r²SCAN_gap_with_the_coupling_eV": 2.77, "valence_top_at": "zone-boundary point k = (0.5, 0, 0.5)", "conduction_bottom_at": "zone-boundary point k = (0.5, 0, 0.5)", "valence_spin_splitting_meV": 0, "valence_spin_splitting_coefficient_α_eV_Å": 0, "conduction_spin_splitting_meV": 0, "conduction_spin_splitting_coefficient_α_eV_Å": 0}, "ground_state": {"method": "r²SCAN+rVV10", "program": "dft", "energy_above_hull_meV_per_atom": 11, "magnetic_order": "none"}, "notes_on_the_results": {"notes": ["Without the coupling, neither edge is a threefold level that lies clear of the other bands, so no split-off energy is given."]}, "run_times": {"this_property": ["r²SCAN single point, 2 runs (6 atoms): 7 s (64 k-points) and 7 s (243 k-points) on 4 vCPUs (Intel Xeon).", "r²SCAN single point with band energies, 2 runs (6 atoms, 64 k-points): 6 s (bands at 18 k-points) and 9 s (bands at 55 k-points) on 4 vCPUs (Intel Xeon).", "r²SCAN+SOC single point with band energies (6 atoms, 64 k-points, with a search for the band edges over many further k-points): 6 s on 16 vCPUs (Intel Xeon).", "Together these used 3.5 vCPU-minutes."]}}